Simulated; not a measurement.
{"formula": "RbC4N5", "space_group": "P2_1/c", "property": "Seebeck coefficient against doping and temperature", "of": {"carriers": "holes"}, "method": {"name": "Boltzmann equation at a constant relaxation time, on r²SCAN's bands with spin–orbit coupling", "program": "The DFT code and BoltzTraP2 26.3.1", "known_error": "In our only tests with gaps over 1 eV in r²SCAN, on three oxides and TiCoSb, whose gaps reach 2.2 eV, it fell short of all 14 measured coefficients, typically by a third. Our checks add no k-points between the lines that a note describes, so a value can occasionally be off by several times what they show, above all where many bands cross near an edge, as in a supercell."}, "notes": ["Each mass is that of one parabolic band with as many holes and the same conductivity or Seebeck coefficient.", "The values without an axis are for grains of all orientations side by side. In so low a symmetry the axes are the conductivity's principal ones, which are found anew at each doping and temperature.", "While one sign of carrier conducts, the coefficient depends on how the relaxation time changes with energy, and not on its length. The second set of values has scattering in proportion to the density of states, which in doped crystals missed measurements by more, nearly always falling short, and sometimes had the wrong sign.", "Doping only moves the Fermi level in the static crystal's bands, which is crude at 10²¹ per cm³. Phonon drag and polarons are left out, and whether the crystal can be so doped or so heated isn't calculated.", "The remaining notes are on the crystal's structure and ground state.", "The gap in r²SCAN is typically 20 to 30% too narrow, by our tests."], "caution": "Some of these results are doubtful; see the notes after them.", "structure": {"cell": {"a": 9.424, "b": 10.64, "c": 7.069, "beta": 102.88}, "sites": [["Rb", "4e", 0.1806, 0.1486, 0.4316], ["C", "4e", 0.1922, 0.5445, 0.4852], ["C", "4e", 0.1938, 0.6764, 0.4755], ["C", "4e", 0.3075, 0.7396, 0.0478], ["C", "4e", 0.4516, 0.7367, 0.6467], ["N", "4e", 0.0765, 0.7458, 0.3923], ["N", "4e", 0.1169, 0.6346, 0.9139], ["N", "4e", 0.192, 0.064, 0.9955], ["N", "4e", 0.2548, 0.6224, 0.0066], ["N", "4e", 0.4297, 0.2182, 0.7711]], "relaxed_in": "r²SCAN", "starting_structure": "a measured one from the Crystallography Open Database"}, "values": {"net_doping_per_cm3": [1e+18, 1e+19, 1e+20, 1e+21], "seebeck_coefficient_microvolt_per_K": {"300 K": [741, 542, 344, 142], "600 K": [782, 584, 385, 184], "900 K": [807, 608, 410, 209]}, "seebeck_coefficient_with_scattering_by_density_of_states_microvolt_per_K": {"300 K": [724, 525, 327, 133], "600 K": [780, 582, 383, 184], "900 K": [809, 610, 412, 212]}, "seebeck_coefficient_by_axis_microvolt_per_K": {"best conducting": {"300 K": [null, null, null, null], "600 K": [null, null, null, 196], "900 K": [815, 617, 418, 216]}, "second": {"300 K": [712, 514, 315, 110], "600 K": [763, 565, 366, 166], "900 K": [794, 596, 397, 197]}, "third": {"300 K": [734, 536, 336, 130], "600 K": [775, 576, 378, 176], "900 K": [801, 603, 404, 204]}}, "conductivity_over_relaxation_time_1e18_per_ohm_m_s": {"300 K": [0.0011, 0.011, 0.11, 0.88], "600 K": [0.00058, 0.0058, 0.057, 0.51], "900 K": [0.00039, 0.0039, 0.039, 0.36]}, "conductivity_over_relaxation_time_by_axis_1e18_per_ohm_m_s": {"best conducting": {"300 K": [null, null, null, null], "600 K": [null, null, null, 0.81], "900 K": [0.00064, 0.0064, 0.064, 0.59]}, "second": {"300 K": [0.0011, 0.011, 0.11, 0.81], "600 K": [0.00049, 0.0049, 0.048, 0.41], "900 K": [0.00031, 0.0031, 0.031, 0.27]}, "third": {"300 K": [0.00069, 0.0069, 0.068, 0.55], "600 K": [0.00035, 0.0035, 0.034, 0.3], "900 K": [0.00023, 0.0023, 0.023, 0.2]}}, "fermi_level_below_the_valence_band_top_eV": {"300 K": [-0.18, -0.12, -0.06, 0.0], "600 K": [-0.41, -0.29, -0.17, -0.05], "900 K": [-0.65, -0.47, -0.29, -0.1]}, "conductivity_mass_in_electron_masses": {"300 K": [26, 26, 26, 32], "600 K": [49, 49, 49, 56], "900 K": [71, 71, 72, 79]}, "seebeck_mass_in_electron_masses": {"300 K": [6.8, 6.8, 6.7, 5.7], "600 K": [4.7, 4.7, 4.6, 4.2], "900 K": [3.8, 3.8, 3.7, 3.5]}, "highest_power_factor_over_relaxation_time_1e10_W_per_m_K2_s": {"300 K": 2.0, "600 K": 1.7, "900 K": 1.6}, "doping_at_that_power_factor_per_cm3": {"300 K": 5e+20, "600 K": 8e+20, "900 K": 1e+21}, "seebeck_coefficient_at_that_power_factor_microvolt_per_K": {"300 K": 200, "600 K": 201, "900 K": 209}, "gap_of_these_bands_eV": 4.15}, "ground_state": {"method": "r²SCAN", "program": "dft", "energy_above_hull_meV_per_atom": 294, "magnetic_order": "none"}, "notes_on_the_results": {"notes": ["The holes are so heavy that they may hop rather than move in bands, which the calculation assumes.", "The bands have a gap of 4.15 eV, against a gap of 4.15 eV without spin–orbit coupling.", "Within 0.3 eV of their top, the valence bands have maxima at Γ (one valley), at the zone-boundary point k = (0, 0.5, 0) (one valley, 0.04 eV lower), at Γ (one valley, 0.10 eV lower), at the zone-boundary point k = (0, 0.5, 0.5) (one valley, 0.12 eV lower) and further off at other points. Here k is in the reciprocal axes of the conventional cell. Valleys with a barrier of under 15 meV between them count as one. Where two bands cross, the interpolation can make the crossing look like a valley.", "The sums count the calculated bands' states within 1.2 eV of the band edges, with BoltzTraP2's limit on the Fermi function's argument (fd._FD_XMAX) set to 60. For the second set, our script finds the mean squared velocity at each energy in bins of 0.005 meV, on up to eight randomly shifted k-meshes.", "BoltzTraP2 interpolated the bands from 154 k-points that symmetry leaves distinct, and misses further points near the edges by about 1 meV. The crystal's lattice planes lie up to 10.6 Å apart, so each k-point near a band edge was put on a line of 12 across the zone, at right angles to those planes. As a check, the sums were repeated with lines of half as many, and with a Fourier series that is smoother from one line to the next, each time with other random shifts. That changes the given tables of Seebeck coefficients and conductivities by 5% or less, with a coefficient's size taken as at least 86 μV/K and at most 500. Any that it changes by over 5%, or doesn't give, is null, as is an axis's coefficient wherever its conductivity is. So is any mass or power factor that rests on one, or itself changes by over 10%, or whose best doping isn't settled.", "The highest power factor is sought among the dopings of 10¹⁷ to 10²¹ per cm³ that give the coefficient the carriers' own sign, and leave the Fermi level within 0.5 eV of the gap. At 900 K it is still rising at one of those limits."]}, "run_times": {"this_property": ["r²SCAN+SOC single point with band energies, 2 runs (40 atoms, 20 k-points): 46 s (bands at 22 k-points) and 79 s (bands at 48 k-points) on 16 vCPUs (Intel Xeon).", "r²SCAN+SOC single point with band energies (40 atoms, 20 k-points, bands at 122 k-points): 1.9 min on 16 vCPUs (Intel Xeon).", "BoltzTraP2, band interpolation and Boltzmann transport, 3 runs (40 atoms, 22 bands): from 20 s to 26 s (both of those: 154 irreducible k-points) on 4 vCPUs (Intel Xeon), summing to 71 s.", "BoltzTraP2, band interpolation and search for valleys (40 atoms, 22 bands, 38 irreducible k-points): 3 s on 4 vCPUs (Intel Xeon).", "Together these used 68 vCPU-minutes."]}}